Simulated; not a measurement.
{"formula": "K2Sn2S5", "space_group": "C2/c", "property": "Mössbauer parameters", "of": {"nucleus": "119Sn"}, "method": {"name": "r²SCAN+rVV10", "program": "dft", "known_error": "In our tests its isomer shifts missed 27 measured ones by 0.12 mm/s on average, and its splittings were typically a quarter off, and too large for tin(II)."}, "notes": ["The parameters are for atoms at rest. Velocities are for the γ ray of 23.87 keV. The splitting has the sign of eQVzz, for the excited level's tabulated quadrupole moment Q of −132 mb (Stone, IAEA, INDC(NDS)-0833, 2021).", "The isomer shift is against CaSnO₃ or SnO₂, from the density at the nucleus by a straight line that is fitted to the measured shifts of 27 sites. How well it ranks similar crystals hasn't been tested.", "Spin–orbit coupling is left out, which can move the gradients at and beside Sn. In our tests it moved some heavy elements' by next to nothing, and Bi's in Bi₂Se₃ by over half.", "The remaining notes are on the crystal's structure and ground state.", "The gap in r²SCAN+rVV10 is typically 20 to 30% too narrow, by our tests."], "values": {"sites": {"Sn": {"isomer_shift_mm_per_s": 1.23, "quadrupole_splitting_mm_per_s": 0.49, "Vzz_1e21_V_per_m2": -5.72, "asymmetry": 0.46, "Vzz_axis": "at 42° to its shortest bond (to S)"}}}, "structure": {"cell": {"a": 11.04, "b": 7.705, "c": 11.628, "beta": 108.19}, "sites": [["K", "8f", 0.2219, 0.1653, 0.3177], ["Sn", "8f", 0.0934, 0.3419, 0.9416], ["S", "4e", 0, 0.8236, 0.25], ["S", "8f", 0.02, 0.3677, 0.1191], ["S", "8f", 0.1965, 0.0476, 0.0396]], "relaxed_in": "r²SCAN+rVV10", "starting_structure": "a calculated one from the Materials Project"}, "ground_state": {"method": "r²SCAN+rVV10", "program": "dft", "energy_above_hull_meV_per_atom": 0, "magnetic_order": "none"}, "notes_on_the_results": {"notes": ["By Löwdin's projections, Sn's valence shell holds 1.17 s and 2.01 p electrons, of which the p orbital along the axis of Vzz holds 0.67 electrons, and the two across it 0.67 each on average. These counts move charge from anions to cations, so they compare only between sites with like neighbours, and to about 0.03 electron. In our tests an imbalance of under 0.2 electron followed the gradient poorly. In a few test crystals an s electron was worth about +3.6 mm/s of shift, and a p electron −0.4."]}, "run_times": {"this_property": ["r²SCAN+rVV10 single point with electric field gradients (18 atoms, 96 k-points): 13 s on 16 vCPUs (AMD EPYC).", "r²SCAN+rVV10 single point (18 atoms, 96 k-points): 15 s on 16 vCPUs (AMD EPYC).", "Together these used 7.5 vCPU-minutes."]}}